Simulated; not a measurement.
{"formula": "BaLaAgSe2S", "space_group": "Cmcm", "property": "self-trapping of a carrier as a small polaron", "of": {"carrier": "electron"}, "method": {"name": "r²SCAN+rVV10 supercell at one k-point, searched from several distortions in PBEsol, with the carrier's self-interaction avoided by taking its energy from an orbital of the distorted, neutral cell and its forces from a run with a twentieth of it", "program": "VASP 6.6.1, with our DFT code for the permittivities", "known_error": "In 34 cases in oxides and halides, of which only three were free holes, it agreed with measurement on whether a carrier traps itself."}, "notes": ["Only a few of the crystal's bonds and sites were distorted, so a trap elsewhere isn't ruled out.", "The remaining notes are on the crystal's structure and ground state.", "r²SCAN+rVV10 puts Cu's and Ag's filled d levels too high, so such a compound's gap is typically 0.6 to 1.1 eV too narrow, and can close."], "values": {"trapping_energy_eV": 0.0}, "structure": {"cell": {"a": 4.343, "b": 14.02, "c": 10.804}, "sites": [["Ag", "4c", 0, 0.4732, 0.25], ["Ba", "4c", 0, 0.7399, 0.25], ["La", "4a", 0, 0, 0], ["Se", "8f", 0, 0.3567, 0.0588], ["S", "4c", 0, 0.0755, 0.25]], "relaxed_in": "r²SCAN+rVV10", "starting_structure": "a calculated one from the Open Quantum Materials Database"}, "ground_state": {"method": "r²SCAN+rVV10", "program": "our DFT code", "energy_above_hull_meV_per_atom": 0, "magnetic_order": "none"}, "notes_on_the_results": {"notes": ["The supercell has 48 atoms, and its images lie 9.6 Å apart. In that cell, at one mean-value k-point, away from Γ, VASP relaxed three starting distortions with PBEsol, in which none bound the electron, and then the likeliest of them with r²SCAN+rVV10. In r²SCAN+rVV10, at that k-point, the undistorted cell's lowest empty orbital is 52% on La, 23% on Ba, 10% on Se and 10% on Ag, counting only what lies within spheres about the atoms, which would miss much of it if it is s-like.", "No self-trapped electron was found. From the likeliest starting structure it spread too far to count as localised in both functionals, even when the forces that it exerts on the atoms were artificially increased. So the trapping energy is given as 0. A large polaron, wider than the cell, isn't ruled out.", "A starting distortion around a single atom was calculated for La, Ba and Ag, and for no other element. Much of the conduction-band bottom lies on La, whose 4f levels r²SCAN+rVV10 puts too low, so the result is less certain than usual."]}, "run_times": {"this_property": ["Our DFT code, r²SCAN single point, 2 runs (12 atoms): 12 s (48 k-points) and 18 s (144 k-points) on 4 vCPUs (AMD EPYC).", "Our DFT code, r²SCAN single point with band energies (12 atoms, 48 k-points, bands at 52 k-points): 10 s on 16 vCPUs (AMD EPYC).", "Our DFT code, r²SCAN single point with band energies, 2 runs (12 atoms, 48 k-points): 13 s (bands at 16 k-points) and 14 s (bands at 8 k-points) on 4 vCPUs (AMD EPYC).", "Our DFT code, r²SCAN DFPT Γ-point phonons, permittivity and Born charges with their ground state (12 atoms, 48 k-points, further k-points of its own for the field's response): 55 s on 16 vCPUs (AMD EPYC)."]}}